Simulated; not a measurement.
{"formula": "Sr2ZnGa3Al4", "space_group": "P-4m2", "property": "plasma frequency and Fermi velocity", "method": {"name": "r²SCAN", "program": "The DFT code and BoltzTraP2 26.3.1", "known_error": "In our tests on 28 metals, its plasma frequencies missed the measured ones by 13% in the median and were mostly too high, most of all in the magnets Fe and FeSn, at 1.7 and 2.6 times the measured."}, "notes": ["BoltzTraP2 interpolated the bands from 1632 irreducible k-points. The sums over the Fermi surface are at 300 K, without spin–orbit coupling. The plasma frequency is Drude's, unscreened. All electrons are taken to have one mean free path λ, which isn't calculated. Correlations that make electrons heavier are left out."], "values": {"plasma_frequency_eV": 4.02, "rms_fermi_velocity_1e5_m_per_s": 7.66, "resistivity_times_mean_free_path_1e-16_ohm_m2": 25.7, "lowest_plasma_frequency_eV": 1.67, "highest_plasma_frequency_eV": 4.77, "resistivity_times_mean_free_path_along_best_axis_1e-16_ohm_m2": 18.7, "resistivity_times_mean_free_path_along_worst_axis_1e-16_ohm_m2": 99.9}, "structure": {"cell": {"a": 4.365, "c": 10.999}, "sites": [["Sr", "2g", 0, 0.5, 0.2465], ["Zn", "1a", 0, 0, 0], ["Ga", "1b", 0.5, 0.5, 0], ["Ga", "2g", 0, 0.5, 0.6366], ["Al", "1c", 0.5, 0.5, 0.5], ["Al", "1d", 0, 0, 0.5], ["Al", "2g", 0, 0.5, 0.8702]], "relaxed_in": "r²SCAN", "starting_structure": "a calculated one from the Alexandria database"}, "ground_state": {"method": "r²SCAN", "program": "dft", "energy_above_hull_meV_per_atom": 31, "magnetic_order": "none"}, "notes_on_the_results": {"notes": ["The plasma frequency is 4.77 eV in the ab plane and 1.67 along c, with a root mean square of 4.02. On their own k-mesh, these sums have 0.22 states per eV and atom at the Fermi level.", "The resistivity times λ is 18.7 × 10⁻¹⁶ Ω m² in the ab plane and 99.9 along c, with a harmonic mean of 25.7."]}, "run_times": {"this_property": ["r²SCAN single point with band energies (10 atoms, 256 k-points, bands at 50 k-points): 32 s on 4 vCPUs (AMD EPYC).", "r²SCAN single point with band energies, 8 runs (10 atoms, 256 k-points): from 12 s (bands at 252 k-points) to 43 s (bands at 1,632 k-points) on 16 vCPUs (AMD EPYC), summing to 2.6 min.", "BoltzTraP2, band interpolation and Boltzmann transport, 5 runs (10 atoms): from 5 s (5 bands, 50 irreducible k-points) to 18 s (6 bands, 1,632 irreducible k-points) on 4 vCPUs (AMD EPYC), summing to 43 s.", "Together these used 46 vCPU-minutes."]}}